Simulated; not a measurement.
{"formula": "CuMgCr4Se8", "space_group": "F-43m", "property": "lattice thermal conductivity", "of": {"temperature_K": 300}, "method": {"name": "the phonons' Boltzmann equation with three-phonon, four-phonon and isotope scattering but none by electrons or spins, and wave-like tunnelling between branches, on forces from r²SCAN", "program": "The DFT code, phono3py 4.13 and FourPhonon 1.3, with our own scripts for the force constants", "known_error": "In our test on six metals, against the lattice's part in published calculations that have the electrons' scattering, three came within 15% and three were about 2 to 4 times too high, and four carbides and nitrides that we checked for their high values were 4 to 9 times too high."}, "notes": ["The crystal is taken as perfectly ordered, and any mixing of its elements on one kind of site, as in a solid solution, would usually lower the conductivity, and greatly if their masses differ widely.", "The conductivity is a mean over directions, for the perfect lattice as it is at 0 K, whether or not that survives to this temperature.", "The force constants were fitted to the forces in 56 randomly displaced supercells, without the long-range forces of Born charges, which need a gap.", "The forces are those of the ferromagnetic state that was calculated, at 0 K. Heat that the spins carry is left out, and so is their scattering of phonons. That scattering would lower the lattice's part, above all where the spins are disordered.", "In r²SCAN the crystal has no gap, or one of under 0.1 eV. Heat that electrons carry, which is most of a good metal's, is left out, and so is their scattering of phonons. In our test, InAs, InSb and black phosphorus, whose calculated gaps are under 0.1 eV, came within 13% of their measured conductivities. Cu, TiC and θ-TaN came within 15% of the lattice's part in published calculations that have that scattering, but W was 4 times as high. Al was about 2 to 3.5 times as high as published even without it. TiN, HfN, TaC and NbC, which were checked for their high values, were 4 to 9 times as high as published lattice parts.", "The strongest bonds set the cubic forces' share, which says little of a loosely held atom.", "The carriers' medians are weighted by the heat that each mode carries, and that of the free path needn't be the product of the other two. These medians follow whichever modes still carry the heat, so more scattering can raise them.", "Branches are counted from the lowest at each wavevector.", "The phonons' mesh has 729 wavevectors, and a listed mode's share of the heat is that of all its equivalent wavevectors together. The modes nearest Γ also stand for the longer waves that the mesh misses, so their shares, and those of the lowest frequencies, depend on the mesh.", "Tunnelling between branches is in the conductivity, and is left out of the shares of the heat and of the medians.", "An element's sites are numbered in the order in which the structure lists them.", "The heat capacity and the diffusivity too are the vibrations' alone.", "The supercells' electrons are smeared by 0.2 eV, which weakens any anomaly that comes from the Fermi surface.", "Wavevectors q are in the reciprocal axes of the conventional cell.", "The remaining notes are on the crystal's structure and ground state.", "Without a U, r²SCAN can turn an insulating sulfide or selenide with moments into a metal, as r²SCAN did GaV₄S₈ in our tests, though most such metals had no gap in HSE06 either.", "r²SCAN can give a metal moments that are too large, or that the real one lacks, and can choose the wrong order."], "caution": "Some of these results are doubtful; see the notes after them.", "values": {"conductivity_W_per_m_K": 7.8, "isotopically_pure_conductivity_W_per_m_K": 7.9, "conductivity_in_100_nm_grains_W_per_m_K": 3.8, "frequency_below_which_heat_is_carried_in_100_nm_grains_cm-1": {"50%": 54, "90%": 117}, "percent_of_heat_by_the_lowest_three_branches_in_100_nm_grains": 73, "lattice_thermal_diffusivity_mm2_per_s": 4.2, "isochoric_heat_capacity_MJ_per_m3_K": 1.84, "heat_carriers": {"median_free_path_nm": 97, "median_speed_km_per_s": 2.1, "median_lifetime_ps": 32, "percent_of_heat_capacity_that_carries_half_the_heat": 0.79}, "frequency_below_which_heat_is_carried_cm-1": {"50%": 38, "90%": 91}, "percent_of_heat_by_frequency_cm-1": {"0 to 20": 17, "20 to 40": 34, "40 to 60": 26, "60 to 80": 10, "80 to 100": 5, "100 to 120": 3, "over 120": 5}, "percent_of_heat_by_branch": {"1": 29, "2": 35, "3": 22, "4": 2, "5": 2, "6": 2, "7 to 42": 8}, "modes_that_carry_the_most_heat": [{"branch": 3, "at": "q = (1/9, 1/9, 1/9)", "equivalent_wavevectors": 8, "frequency_cm-1": 28, "speed_km_per_s": 4.5, "lifetime_ps": 99, "percent_of_heat": 7.5}, {"branch": 1, "at": "q = (1/9, 1/9, 1/9)", "equivalent_wavevectors": 8, "frequency_cm-1": 13, "speed_km_per_s": 2.1, "lifetime_ps": 300, "percent_of_heat": 4.9}, {"branch": 2, "at": "q = (1/9, 1/9, 1/9)", "equivalent_wavevectors": 8, "frequency_cm-1": 13, "speed_km_per_s": 2.1, "lifetime_ps": 300, "percent_of_heat": 4.9}, {"branch": 2, "at": "q = (1/3, 1/9, 1/9)", "equivalent_wavevectors": 24, "frequency_cm-1": 26, "speed_km_per_s": 2.1, "lifetime_ps": 100, "percent_of_heat": 3.5}, {"branch": 2, "at": "q = (2/9, 0, 0)", "equivalent_wavevectors": 6, "frequency_cm-1": 16, "speed_km_per_s": 2.3, "lifetime_ps": 260, "percent_of_heat": 3.4}, {"branch": 1, "at": "q = (2/9, 0, 0)", "equivalent_wavevectors": 6, "frequency_cm-1": 16, "speed_km_per_s": 2.3, "lifetime_ps": 260, "percent_of_heat": 3.4}, {"branch": 3, "at": "q = (1/3, 1/9, 1/9)", "equivalent_wavevectors": 24, "frequency_cm-1": 51, "speed_km_per_s": 4.1, "lifetime_ps": 26, "percent_of_heat": 3.3}, {"branch": 1, "at": "q = (1/3, 1/9, 1/9)", "equivalent_wavevectors": 24, "frequency_cm-1": 26, "speed_km_per_s": 2.3, "lifetime_ps": 78, "percent_of_heat": 3.2}], "heat_capacity_weighted_anharmonic_linewidth_percent_of_frequency": 0.85, "cubic_forces_at_classical_thermal_displacements_percent_of_harmonic": 19, "four_phonon_percent_of_heat_carrying_phonons_scattering": 6, "tunnelling_percent_of_conductivity": 2}, "structure": {"cell": {"a": 10.555}, "sites": [["Cu", "4a", 0, 0, 0], ["Mg", "4c", 0.25, 0.25, 0.25], ["Cr", "16e", 0.6263, 0.6263, 0.6263], ["Se", "16e", 0.3872, 0.3872, 0.3872], ["Se", "16e", 0.8674, 0.8674, 0.8674]], "relaxed_in": "r²SCAN", "starting_structure": "a calculated one, made by putting other elements into a structure from the Materials Project or the Crystallography Open Database and relaxing it with the learned potential PET-OMat"}, "ground_state": {"method": "r²SCAN", "program": "dft", "energy_above_hull_meV_per_atom": 16, "magnetic_order": "ferromagnetic"}, "notes_on_the_results": {"notes": ["Its phonons live so long that scattering by electrons, which is left out, may well dominate. So the conductivity may be several times too high, and fall too fast with temperature.", "The conductivity would be 7% higher without four-phonon scattering, and unchanged in the relaxation-time approximation.", "Our own correction for the longest sound waves, which phono3py's mesh samples poorly, gives 13% of the conductivity.", "The grains' walls are taken to scatter every phonon. The conductivity in grains includes 0.16 W/(m K) of tunnelling, which was calculated again with the walls' scattering added to the modes' widths.", "By the fitted force constants, the lowest optical mode at Γ is 93 cm⁻¹, with 74% of its kinetic energy on Se (44% on Se1 and 30% on Se2) and 26% on Cr; and the lowest mode of the waves that double the cell, at L, is 48 cm⁻¹, moving the atoms mostly across the wavevector, with 72% of its kinetic energy on Se (38% on Se1 and 33% on Se2) and 23% on Cr. A mode can be low because its atoms are heavy, so these shares needn't show which atom is held most loosely.", "A separate calculation of its harmonic spectrum, by frozen waves, found no imaginary mode at its own wavevectors.", "The remaining notes are on the crystal's structure and ground state.", "The ground state's Fermi level lies about 0.3 eV below a gap of about 0.8 eV, with 1 hole between them for every 14 atoms."]}, "run_times": {"this_property": ["Drawing of randomly displaced supercells: 1 s on 4 vCPUs (AMD EPYC).", "r²SCAN single point, 60 runs (spin-polarised): from 56 s (42 atoms, 24 k-points) to 2.6 min (70 atoms, 30 k-points) on 16 vCPUs (AMD EPYC), summing to 1.8 h.", "phono3py and FourPhonon, phonon Boltzmann transport with three-phonon scattering and randomly sampled four-phonon processes, after a fit of force constants to given forces (14 atoms, 729 three-phonon q-points): 84 s on 16 vCPUs (AMD EPYC).", "Together these used 29 vCPU-hours."]}}